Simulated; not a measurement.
{"formula": "InAlAs2", "space_group": "I-42d", "property": "point defect", "of": {"defect": "Mg on In's site"}, "method": {"name": "r²SCAN+rVV10 supercell at one k-point, searched from several starting structures in PBEsol, corrected for its size, and set against HSE06's band edges", "program": "VASP 6.6.1, with our DFT code for the band edges and the permittivity, and pydefect 0.10.1 for the correction", "known_error": "Twenty-four acceptors' levels were 0.26 eV from measured ones on average, and mostly too deep; formation energies were 0.5 eV off for Schottky and Frenkel pairs, nearly all in halides, and a like calculation of neutral oxygen vacancies was 0.8 eV off."}, "notes": ["Charges from +1 to −1 were calculated, in a supercell of 48 atoms whose images lie 11.0 Å apart. There, at one mean-value k-point, away from Γ, VASP relaxed six defect structures with PBEsol, and then, with r²SCAN+rVV10, the best at each charge that the defect held. A relaxation stops, often at its first step in the second functional, once it is predicted to gain under 4 meV more in the first or 8 meV in the second, and that gain is counted. One that runs out of steps may have up to 50 meV left. The size correction (after Kumagai and Oba) uses a static permittivity of 12.2 to 12.3 by axis.", "Only the nearest neighbours are listed, so longer bonds may be left out.", "The remaining notes are on the crystal's structure and ground state.", "The gap in r²SCAN+rVV10 is typically 20 to 30% too narrow, by our tests."], "structure": {"cell": {"a": 5.871, "c": 11.689}, "sites": [["In", "4a", 0, 0, 0], ["Al", "4b", 0, 0, 0.5], ["As", "8d", 0.2761, 0.25, 0.125]], "relaxed_in": "r²SCAN+rVV10", "starting_structure": "a calculated one from the Alexandria database"}, "values": {"host_band_gap_eV": 1.64, "stable_charges": [0, -1], "transition_levels": [{"charges": "0/-1", "above_valence_band_eV": 0.04, "below_conduction_band_eV": 1.6, "kind": "shallow acceptor"}], "formation_energy_with_fermi_level_at_valence_band_top_eV": {"0": 1.06, "-1": 1.1}, "formation_energy_with_fermi_level_in_mid_gap_eV": 0.28, "growth_for_these_energies": {"favours_the_defect": "most", "chemical_potentials_from_elements_at_0_K_eV": {"Mg": -1.26, "In": -0.66}, "in_equilibrium_with": ["solid AlAs from the Materials Project", "solid Mg₃As₂ from the Materials Project", "solid MgAs₄ from the Materials Project"]}}, "ground_state": {"method": "r²SCAN+rVV10", "program": "our DFT code", "energy_above_hull_meV_per_atom": 0, "magnetic_order": "none"}, "notes_on_the_results": {"notes": ["Aligned by the mean electrostatic potential, HSE06's valence-band top lies 0.19 eV below r²SCAN+rVV10's, and its conduction-band bottom 0.11 eV above r²SCAN+rVV10's, whose gap is 1.34 eV with the supercell's settings. Unless it is said below, a deep level stays put while those edges move, so its depth changes by that edge's shift.", "The level (0/−1) is shallow: no deeper state of its hole was found by a search that began in PBEsol, and a hydrogen-like model with a calculated band mass of 0.39 free-electron masses binds it by roughly 0.035 eV.", "At a charge of −1, it has 4 As at 2.57 Å, where In had 4 As at 2.63 Å.", "With the Fermi level less than 0.54 eV below the conduction-band bottom its energy is below zero, so it would form until it had pushed the Fermi level back.", "The remaining notes are on the crystal's structure and ground state.", "An estimate puts this formula's other structure higher. It rests on a stored DFT result in our DFT code's r²SCAN, shifted by a fit to the scale of our DFT code's r²SCAN+rVV10. Only the shift depends on a structure that a learned potential relaxed."]}, "run_times": {"this_property": ["Our DFT code, r²SCAN single point, 2 runs (8 atoms): 7 s (75 k-points) and 9 s (200 k-points) on 4 vCPUs (AMD EPYC).", "Our DFT code, r²SCAN single point with band energies, 3 runs (8 atoms): from 5 s (5×5×5 k-mesh, bands at 4 k-points) to 12 s (75 k-points, bands at 49 k-points) on 4 vCPUs (AMD EPYC), summing to 26 s.", "Our DFT code, HSE06 single point with band energies (8 atoms, 75 k-points, bands at 3 k-points): 39 s on 16 vCPUs (AMD EPYC).", "Our DFT code, r²SCAN DFPT Γ-point phonons, permittivity and Born charges with their ground state (8 atoms, 147 k-points, 8×8×8 k-mesh for the density and further k-points of its own for the field's response): 49 s on 16 vCPUs (AMD EPYC).", "pydefect, finite-size charge corrections, 5 runs: 2 s each on 4 vCPUs (Intel Xeon), summing to 10 s.", "Its runs, timed or not, include those on the perfect crystal, and any on an element, but not those behind its hull of competing phases."]}}